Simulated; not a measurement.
{"formula": "K3PaCl7", "space_group": "Cm", "property": "magnetic ordering temperature, exchange couplings and magnons", "method": {"name": "r²SCAN+rVV10 fit to collinear orders' energies, with a classical Monte Carlo", "program": "The DFT code and UppASD 6.0.2", "known_error": "Our tests had too few crystals with such spins to give its error."}, "notes": ["These values belong to the calculated collinear order, which may well not be the real one, and another order would have others.", "The couplings are from the energies of collinear orders, with the relaxed crystal held. 10 runs were made, in cells of up to 22 atoms. The k-meshes have 16 to 18 points.", "The remaining notes are on the crystal's structure and ground state.", "Few compounds of Pa have been made, so a missing competing phase is likelier than usual.", "A partly filled 5f shell has several states in r²SCAN, and a calculation can end in one that is up to 0.1 eV per atom above the lowest, with another gap and another ranking of the magnetic orders.", "r²SCAN puts the filled 5f levels of protactinium too high and the empty ones too low, so the real gap may be much wider than r²SCAN's, as it was by 1.5 to 2 eV in our tests of three dioxides.", "With spin–orbit coupling a gap in r²SCAN+rVV10 is usually too narrow, so it needn't be nearer the real one than the gap without.", "r²SCAN+rVV10 can choose the wrong magnetic order, or give one to a crystal that really has none."], "caution": "Some of these results are doubtful; see the notes after them.", "values": {"curie_temperature_K": null}, "structure": {"cell": {"a": 10.536, "b": 9.779, "c": 8.093, "beta": 125.68}, "sites": [["K", "2a", 0, 0, 0], ["K", "4b", -0.0035, 0.2763, 0.4095], ["Pa", "2a", 0.4464, 0, 0.8566], ["Cl", "2a", 0.143, 0, 0.476], ["Cl", "2a", 0.3033, 0, 0.0425], ["Cl", "2a", 0.6367, 0, 0.7399], ["Cl", "4b", 0.1453, 0.3264, 0.1639], ["Cl", "4b", 0.3785, 0.2575, 0.6913]], "relaxed_in": "r²SCAN+rVV10", "starting_structure": "a calculated one from the Alexandria database"}, "ground_state": {"method": "r²SCAN+rVV10", "program": "dft", "energy_above_hull_meV_per_atom": 28, "magnetic_order": "ferromagnetic", "kind_of_order_is_decided_in_this_method": false}, "notes_on_the_results": {"notes": ["The fit is too poor for any of the figures below to be given as a value. Such a misfit comes from couplings of more than two spins, from orbitals that are filled differently in different orders, or from longer couplings than could be fitted.", "They are fitted to E = −Σ J e·e over pairs of unit vectors, so a positive J favours parallel spins. There are 4 couplings, out to 8.8 Å, which take in those of longer bonds. Of the couplings, 1 is too small to tell from none, and taken as none. The fit misses the energies by 0.00 meV per spin, where those energies span 0.01 meV per spin. The spins are Pa 1.0 μB, by the orders' net moments. Spin–orbit coupling is left out, and the functional describes the f moments of Pa badly, so what follows may be far from the truth.", "No coupling reaches 0.01 meV, so its spins are as good as free, and there are no values.", "The remaining notes are on the crystal's structure and ground state.", "The ground state's moments on protactinium are the spins alone, without the orbital moments that spin–orbit coupling brings. The real moments on protactinium, and their order, may be quite different, or they may vanish.", "The magnetic order is undecided, since the lowest states are too close to rank with confidence. The spins lie 7.2 Å or more apart and hardly couple, so they would be paramagnetic at all but the lowest temperatures."]}, "run_times": {"this_property": ["r²SCAN+rVV10 single point, 10 runs (22 atoms, spin-polarised): from 7 s (18 k-points) to 22 s (16 k-points) on 16 vCPUs, summing to 2.8 min."]}}